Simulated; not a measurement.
{"formula": "YNiAl2", "space_group": "Cmcm", "property": "Raman spectrum", "method": {"name": "harmonic modes at Γ, from force constants by perturbation theory in r²SCAN", "program": "The DFT code, with our own scripts for the modes and their symmetries", "known_error": "In our tests on 8 metals, half of 23 measured Raman lines were met within 2.1%, but three were 13 to 15% off."}, "notes": ["The lines' areas aren't calculated.", "The k-points can move a metal's low modes far: in our tests a denser mesh raised one by half in one metal, and made a large imaginary one real in another."], "caution": "Some of these results are doubtful; see the notes after them.", "structure": {"cell": {"a": 4.031, "b": 10.296, "c": 6.835}, "sites": [["Y", "4c", 0, 0.0594, 0.25], ["Ni", "4c", 0, 0.7842, 0.25], ["Al", "8f", 0, 0.3383, 0.0555]], "relaxed_in": "r²SCAN", "starting_structure": "a calculated one from the Materials Project"}, "values": {"lines_allowed_by_symmetry": 12, "strongest_line_cm-1": null, "strongest_line_percent_of_area": null, "strongest_line_efficiency_1e-9_per_cm_per_sr": null, "total_efficiency_1e-9_per_cm_per_sr": null, "lines": [{"frequency_cm-1": 125, "symmetry": "B1g", "kinetic_energy_and_motion": "Y 97%"}, {"frequency_cm-1": 135, "symmetry": "Ag", "kinetic_energy_and_motion": "Y 75%, Ni 16%"}, {"frequency_cm-1": 152, "symmetry": "B3g", "kinetic_energy_and_motion": "Y 89%"}, {"frequency_cm-1": 171, "symmetry": "Ag", "kinetic_energy_and_motion": "Ni 82%"}, {"frequency_cm-1": 178, "symmetry": "B1g", "kinetic_energy_and_motion": "Ni 86%"}, {"frequency_cm-1": 196, "symmetry": "B3g", "kinetic_energy_and_motion": "Ni 65%, Al 34%"}, {"frequency_cm-1": 263, "symmetry": "B3g", "kinetic_energy_and_motion": "Al 73%, Ni 17%"}, {"frequency_cm-1": 264, "symmetry": "Ag", "kinetic_energy_and_motion": "Al 88%"}, {"frequency_cm-1": 290, "symmetry": "B3g", "kinetic_energy_and_motion": "Al 84%, Ni 15%"}, {"frequency_cm-1": 310, "symmetry": "B2g", "kinetic_energy_and_motion": "Al 100%"}, {"frequency_cm-1": 328, "symmetry": "B1g", "kinetic_energy_and_motion": "Al 85%"}, {"frequency_cm-1": 368, "symmetry": "Ag", "kinetic_energy_and_motion": "Al 97%"}], "optical_modes_by_where_symmetry_allows_them": {"Raman": "4Ag + 3B1g + B2g + 4B3g", "infrared": "3B1u + 3B2u + 2B3u", "neither Raman nor infrared": "Au"}}, "ground_state": {"method": "r²SCAN", "program": "dft", "energy_above_hull_meV_per_atom": 0, "magnetic_order": "none"}, "notes_on_the_results": {"notes": ["In r²SCAN the crystal has no gap, so any laser would be in resonance.", "A separate calculation of its harmonic spectrum, by frozen waves, found no imaginary mode at its own wavevectors."]}, "run_times": {"this_property": ["r²SCAN DFPT Γ-point phonons with their ground state (8 atoms, 600 k-points): 5.6 min on 16 vCPUs (AMD EPYC)."]}}